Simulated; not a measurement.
{"formula": "Au5Sb", "space_group": "P-62m", "property": "Mössbauer parameters", "of": {"nucleus": "197Au"}, "method": {"name": "r²SCAN", "program": "dft", "known_error": "Those of linear gold(I) were 11 to 38% too small, and those of square-planar gold(III) up to 1.9 mm/s off, most of all where the measured one is near zero."}, "notes": ["Spin–orbit coupling is left out, which can move the gradients at and beside Au and Sb. In our tests it moved some heavy elements' by next to nothing, and Bi's in Bi₂Se₃ by over half."], "structure": {"cell": {"a": 5.267, "c": 4.686}, "sites": [["Au", "2c", "1/3", "2/3", 0], ["Au", "3g", 0.3455, 0, 0.5], ["Sb", "1a", 0, 0, 0]], "relaxed_in": "r²SCAN", "starting_structure": "a calculated one from the Alexandria database"}, "values": {"sites": {"Au1": {"isomer_shift_mm_per_s": null, "quadrupole_splitting_mm_per_s": -1.08, "Vzz_1e21_V_per_m2": -10.2, "asymmetry": 0, "Vzz_axis": "along c"}, "Au2": {"isomer_shift_mm_per_s": null, "quadrupole_splitting_mm_per_s": -0.66, "Vzz_1e21_V_per_m2": -5.78, "asymmetry": 0.68, "Vzz_axis": "at right angles to c (towards a neighbouring Au)"}}}, "ground_state": {"method": "r²SCAN", "program": "dft", "energy_above_hull_meV_per_atom": 83, "magnetic_order": "none"}, "notes_on_the_results": {"notes": ["The parameters are for atoms at rest. Velocities are for the γ ray of 77.3 keV. The splitting has the sign of eQVzz, for the ground level's tabulated quadrupole moment Q of +547 mb (Stone, IAEA, INDC(NDS)-0833, 2021). A site's number counts its element's sites in the structure's order.", "At Au1 the isomer shift comes out as −0.39 mm/s.", "At Au2 the isomer shift comes out as −0.39 mm/s.", "By Löwdin's projections in the DFT code, Au1's d orbitals hold 9.75 electrons, and dxy + dx²−y² − (dxz + dyz)/2 − dz² is −0.01, with z along the axis of Vzz; Au2's d orbitals hold 9.76 electrons, and dxy + dx²−y² − (dxz + dyz)/2 − dz² is −0.03, with z along the axis of Vzz. These counts move charge from anions to cations, so they compare only between sites with like neighbours, and to about 0.03 electron. A positive imbalance makes Vzz more positive, but uneven p orbitals, which aren't counted, often outweigh it.", "The isomer shift is against a source in Pt, from the density at the nucleus by a straight line that is fitted to the measured shifts of 12 sites. It misses those by nearly a fifth of their range, so the shift isn't given as a value."]}, "run_times": {"this_property": ["r²SCAN single point with electric field gradients (6 atoms, 4,608 k-points): 85 s on 4 vCPUs (Intel Xeon).", "r²SCAN single point with electric field gradients on a coarser k-mesh as a check (6 atoms, 2,016 k-points): 29 s on 4 vCPUs (Intel Xeon).", "r²SCAN single point (6 atoms, 1,100 k-points): 23 s on 4 vCPUs (AMD EPYC).", "Together these used 9.1 vCPU-minutes."]}}